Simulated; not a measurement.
{"formula": "Mg7Si4O14(OH)2", "space_group": "C2", "property": "relaxed structure and ground state", "method": {"name": "BEEF-vdW", "program": "VASP 6.6.1", "in_general": "The crystal is relaxed with density functional theory in VASP, a plane-wave PAW code, using BEEF-vdW, a nonlocal van der Waals functional that was trained on molecules, solids and surfaces, with spin. DFT starts from a learned potential's guess (PET-MAD or PET-OMat) where that lies near the starting structure, and from the starting structure too where the guess goes far. A few collinear magnetic orders are tried wherever a moment survives, and the relaxation keeps the starting symmetry unless such an order lowers it. All this is at 0 K, for perfectly ordered crystals, without zero-point energy, spin–orbit coupling or a Hubbard U. VASP gives the energies, forces and stresses, and our own optimiser moves the atoms and the cell, with the stress corrected for the finite cutoff.", "caveats": ["Real hydrous wadsleyite has its Mg vacancies mostly on one site, at random, with H on the O beside them. This is an ordered model of it."]}, "values": {"volume_Å3_per_atom": 9.7, "density_g_per_cm3": 3.19, "formation_energy_eV_per_atom": -2.615, "band_gap_eV": 4.48, "least_direct_gap_eV": 4.48, "magnetic_order": "none"}, "structure": {"cell": {"a": 10.358, "b": 11.763, "c": 5.74, "beta": 126.4}, "sites": [["Mg", "2a", 0, 0, 0], ["Mg", "2a", 0, 0.2702, 0], ["Mg", "2b", 0, -0.0087, 0.5], ["Mg", "4c", 0.2183, 0.6354, 0.9773], ["Mg", "4c", 0.2254, 0.3791, -0.0559], ["H", "4c", 0.065, 0.1673, 0.4071], ["Si", "4c", 0.1379, 0.5066, 0.3822], ["Si", "4c", 0.1352, 0.762, 0.39], ["O", "4c", 0.0118, 0.4027, 0.2525], ["O", "4c", 0.006, 0.8688, 0.2551], ["O", "4c", 0.0197, 0.1288, 0.7703], ["O", "4c", 0.0366, 0.634, 0.2897], ["O", "4c", 0.2484, 0.5085, 0.2598], ["O", "4c", 0.2508, 0.5097, 0.7421], ["O", "4c", 0.2406, 0.7555, 0.2644], ["O", "4c", 0.2478, 0.761, 0.7494]], "relaxed_in": "BEEF-vdW", "starting_structure": "a guess, made by putting two H in place of one Mg in eight in wadsleyite from the Crystallography Open Database", "before_relaxation": {"space_group": "C2", "cell": {"a": 10.033, "b": 11.438, "c": 5.7, "beta": 124.62}, "sites": [["Mg", "2a", 0, 0, 0], ["Mg", "2a", 0, 0.245, 0], ["Mg", "2b", 0, 0, 0.5], ["Mg", "4c", 0.2203, 0.6225, 0.9703], ["Mg", "4c", 0.25, 0.3725, 0], ["H", "4c", 0.0591, 0.1629, 0.3849], ["Si", "4c", 0.1331, 0.4923, 0.3831], ["Si", "4c", 0.1331, 0.7527, 0.3831], ["O", "4c", 0.0054, 0.3827, 0.2554], ["O", "4c", 0.0054, 0.8623, 0.2554], ["O", "4c", 0.0331, 0.1225, 0.7831], ["O", "4c", 0.0331, 0.6225, 0.2831], ["O", "4c", 0.2425, 0.4951, 0.2538], ["O", "4c", 0.2425, 0.4951, 0.7312], ["O", "4c", 0.2425, 0.7499, 0.2538], ["O", "4c", 0.2425, 0.7499, 0.7312]]}}, "notes_on_the_results": {"notes": ["Relaxed Mg₇Si₄O₁₄(OH)₂: space group C2, 29 atoms in the primitive cell, 9.70 Å³ per atom, 3.19 g/cm³", "Neighbours: Mg1 and Mg3 have 6 O at 2.04 to 2.17 Å [MgO₆ octahedron, angles 82 to 99°]. Mg2, Mg4 and Mg5 have 6 O at 2.02 to 2.34 Å [MgO₆ octahedron, uneven bonds, angles 78 to 110°]. H has 1 O at 0.98 Å, and faces 1 O at 2.04 Å (O–H···O 169°). Si1 and Si2 have 4 O at 1.61 to 1.72 Å [SiO₄ tetrahedron, angles 102 to 113°]. O1 and O7 have 1 Si at 1.61 to 1.63 Å and 2 Mg at 2.02 to 2.08 Å. O2, O5, O6 and O8 have 1 Si at 1.65 to 1.66 Å and 3 Mg at 2.03 to 2.34 Å. O3 has 1 H at 0.98 Å and 4 Mg at 2.10 to 2.21 Å. O4 has 2 Si at 1.72 Å (122° apart) and 1 Mg at 2.13 Å. The shortest Mg–Mg distance is 2.84 Å, Si–Si 3.00 Å and Mg–Si 3.16 Å.", "DFT ends in this structure both from the starting structure and from a learned potential's guess.", "Formation energy: −2.615 eV per atom, from hcp Mg (space group P6_3/mmc), H₂ molecules, Si (space group Fd-3m) and O₂ molecules.", "Magnetism: no moments survive from a start with parallel spins.", "Band gap (BEEF-vdW): 4.48 eV, direct, at Γ."]}, "run_times": {"this_calculation": ["The learned potential PET-MAD, first guess at the structure, which DFT may not use (29 atoms): 25 s on 4 vCPUs (AMD EPYC).", "VASP, BEEF-vdW single point, 3 runs (29 atoms): from 84 s (24 k-points, spin-polarised, light settings) to 2.2 min (72 k-points) on 32 vCPUs (AMD EPYC), summing to 5.2 min.", "The learned potential PET-OMat, finite-difference Hessian to precondition DFT's relaxation, 2 runs (29 atoms): 26 to 27 s each on 4 vCPUs (AMD EPYC).", "VASP, BEEF-vdW relaxation, 2 runs (29 atoms): 3.0 min (24 k-points, 4 steps) and 3.4 min (12 k-points, 7 steps) on 32 vCPUs.", "VASP, BEEF-vdW single point with band energies (29 atoms, 36 k-points, bands at 88 k-points): 4.1 min on 32 vCPUs (AMD EPYC).", "Together these used 8.5 vCPU-hours."]}}